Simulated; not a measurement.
{"formula": "Sr2VF6", "space_group": "P2_1/c", "property": "refractive index and optical absorption", "method": {"name": "r²SCAN+U by independent particles, moved to HSE06's gap, without excitons, local fields, phonons or spin–orbit coupling", "program": "dft", "known_error": "We have no test on magnets, and in our tests on 54 other crystals with direct gaps over 1.2 eV, it missed the refractive index measured below the gap by 3% on average."}, "notes": ["In a magnet one shift for all transitions is crude, and those within an ion's own shell, which colour many such crystals, are missing.", "The onsets share the error of HSE06's gap. In our tests on 44 magnetic insulators of 3d metals, HSE06 missed the measured gap, mostly an edge of absorption, by 0.7 eV on average, and was usually too wide.", "The remaining notes are on the crystal's structure and ground state.", "In our tests on five chlorides and bromides, the gap in r²SCAN with a U was up to 1.5 eV too narrow. We have tested no fluoride, whose gap may be several eV too narrow.", "r²SCAN+U can choose the wrong magnetic order, or give one to a crystal that really has none."], "caution": "Some of these results are doubtful; see the notes after them.", "structure": {"cell": {"a": 5.403, "b": 6.552, "c": 9.049, "beta": 122.24}, "sites": [["Sr", "4e", 0.2809, 0.1026, 0.7406], ["V", "2a", 0, 0, 0], ["F", "4e", 0.1264, 0.0501, 0.2533], ["F", "4e", 0.1995, 0.7137, 0.0645], ["F", "4e", 0.372, 0.1514, 0.0532]], "relaxed_in": "r²SCAN+U (U = 1 eV on V)", "starting_structure": "a calculated one from the Alexandria database"}, "values": {"refractive_index_at_long_wavelengths": 1.5, "electronic_permittivity": 2.25, "refractive_index_at_589_nm": 1.51, "refractive_index_at_589_nm_by_polarisation": {"at 12° from c": 1.5, "at 45° from a": 1.52, "along b": 1.52}, "birefringence_at_long_wavelengths": 0.017, "birefringence_at_589_nm": 0.018, "abbe_number": 78, "onset_of_direct_absorption_at_1_per_μm_eV": 5.16, "onset_above_band_gap_eV": 1.35, "onset_of_direct_absorption_at_10_per_μm_eV": 9.67, "direct_absorption_at_589_nm_per_μm": 0, "efficiency_of_an_ideal_solar_cell_0.5_μm_thick_by_direct_absorption_percent": 0.0}, "ground_state": {"method": "r²SCAN+U", "program": "dft", "energy_above_hull_meV_per_atom": 67, "magnetic_order": "ferromagnetic", "kind_of_order_is_decided_in_this_method": false}, "notes_on_the_results": {"notes": ["Every transition is moved up by 0.95 eV, which makes the least direct gap 3.81 eV, as in HSE06. That is also its band gap.", "The transition across r²SCAN+U's least direct gap, at Γ, is forbidden or nearly so: its Kane energy 2|p|²/m is under 0.01 eV. No transition at that point up to 3.0 eV higher has a mean Kane energy of 1 eV.", "Direct absorption that is under 1 per μm, but can still matter in a thick piece, begins at the least direct gap of 3.81 eV.", "Some polarisation reaches 1 per μm at 5.12 eV, but from 5.28 to 5.91 eV none does, and only at 6.05 eV do they all. The first polarisation lies along b and the last at 4° from c, 90° apart. In between, the strongest absorption falls back to 0.26 per μm, at 5.62 eV.", "Up to 11 eV, the mean ε₂, smoothed by 0.1 eV, has peaks of 0.31 at 6.7 eV and 0.26 at 8.3 eV.", "A weaker band lies below the main absorption, and the onset at 1 per μm may be either's.", "The remaining notes are on the crystal's structure and ground state.", "The magnetic order is undecided, since the lowest states are too close to rank with confidence.", "The gap depends on the order: in r²SCAN+U and on the same k-points, another state, with opposed spins and no net moment, has a gap that is 0.10 eV wider."]}, "run_times": {"this_property": ["HSE06 single point with band energies (18 atoms, 36 k-points, bands at 7 k-points, spin-polarised): 38 s on 16 vCPUs (AMD EPYC).", "r²SCAN+U single point with independent-particle optics (18 atoms, 144 k-points, 165 bands, k·p interpolation between the k-points, spin-polarised): 69 s on 16 vCPUs (AMD EPYC).", "r²SCAN+U single point with independent-particle optics (18 atoms, 144 k-points, 1 k-point for the optics, 60 empty bands, spin-polarised): 45 s on 16 vCPUs (AMD EPYC).", "Together these used 41 vCPU-minutes."]}}